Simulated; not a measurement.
{"formula": "Ca2Au3Zn6", "space_group": "P-62m", "property": "Mössbauer parameters", "of": {"nucleus": "197Au"}, "method": {"name": "r²SCAN", "program": "dft", "known_error": "Those of linear gold(I) were 11 to 38% too small, and those of square-planar gold(III) up to 1.9 mm/s off, most of all where the measured one is near zero."}, "notes": ["Spin–orbit coupling is left out, which can move the gradients at and beside Au. In our tests it moved some heavy elements' by next to nothing, and Bi's in Bi₂Se₃ by over half.", "The line was fitted to shifts from −1.47 to +2.45 mm/s, so one outside that range may be further off."], "values": {"sites": {"Au": {"isomer_shift_mm_per_s": null, "quadrupole_splitting_mm_per_s": -2.34, "Vzz_1e21_V_per_m2": -20.4, "asymmetry": 0.71, "Vzz_axis": "at right angles to c (towards a neighbouring Zn)"}}}, "structure": {"cell": {"a": 7.795, "c": 4.023}, "sites": [["Ca", "2c", "1/3", "2/3", 0], ["Au", "3g", 0.3939, 0, 0.5], ["Zn", "3f", 0.1867, 0, 0], ["Zn", "3g", 0.7228, 0, 0.5]], "relaxed_in": "r²SCAN", "starting_structure": "a calculated one from the Alexandria database"}, "ground_state": {"method": "r²SCAN", "program": "dft", "energy_above_hull_meV_per_atom": 44, "magnetic_order": "none"}, "notes_on_the_results": {"notes": ["The parameters are for atoms at rest. Velocities are for the γ ray of 77.3 keV. The splitting has the sign of eQVzz, for the ground level's tabulated quadrupole moment Q of +547 mb (Stone, IAEA, INDC(NDS)-0833, 2021).", "At Au the isomer shift comes out as +5.39 mm/s.", "At Au, a coarser mesh of k-points changes the quadrupole splitting by 0.12 mm/s.", "By Löwdin's projections in the DFT code, Au's d orbitals hold 9.75 electrons, and dxy + dx²−y² − (dxz + dyz)/2 − dz² is +0.01, with z along the axis of Vzz. These counts move charge from anions to cations, so they compare only between sites with like neighbours, and to about 0.03 electron. A positive imbalance makes Vzz more positive, but uneven p orbitals, which aren't counted, often outweigh it.", "The isomer shift is against a source in Pt, from the density at the nucleus by a straight line that is fitted to the measured shifts of 12 sites. It misses those by nearly a fifth of their range, so the shift isn't given as a value."]}, "run_times": {"this_property": ["r²SCAN single point with electric field gradients (11 atoms, 1,024 k-points): 37 s on 4 vCPUs (Intel Xeon).", "r²SCAN single point with electric field gradients on a coarser k-mesh as a check (11 atoms, 588 k-points): 77 s on 4 vCPUs (Intel Xeon).", "r²SCAN single point (11 atoms, 588 k-points): 44 s on 4 vCPUs (AMD EPYC).", "Together these used 11 vCPU-minutes."]}}